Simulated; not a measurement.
{"series": "A molecule breaks one of a surface atom's bonds (the etchant: H₂O; the surface: amorphous SiO₂ with 4.1 OH per nm²; the site: 1; the bond: to *O (a back bond); the atom's end groups: (OH); the atom's bonds to the solid: 3)", "what_changes": "the proton's relay", "about": "These values are gathered from the members' own records, and the series may have further members that aren't given here. A pair of members is compared in the methods that have both. The methods disagree on it if two put it in opposite orders, each by more than any stated margin, and it's otherwise too close to tell if one is within that margin. Signs are counted likewise. A percentage is null where the mean size is within the margin. Agreement between methods doesn't show that they're right.", "quantities": [{"quantity": "the barrier from the lowest earlier minimum on the surface to the saddle, in eV", "methods_and_checks": ["Plane-wave PAW DFT on slabs in the DFT code, with no zero-point terms. A learned potential proposed the structures, r²SCAN+rVV10 converged them, and any other method is a single point on those. Where 17 saddles from the same search were set against experiments, mostly for small molecules on silicon and metals, r²SCAN+rVV10's energy from the gas was off by 0.38 eV on average (70% of their mean size), and too low in 16. Against seven measured activation energies of eliminations from silanes, halodisilanes and germanes in the gas, r²SCAN+rVV10 with zero-point terms was off by 0.18 eV on average (8%), and missed our mark on the changes between like reactions (0.28 eV off, or about 100% of their mean size). On those molecules ωB97M-V (7%) and CCSD(T) (5%) met our marks. The highest step of one atom's removal didn't predict the measured activation energies of eight whole etches of Si and SiO₂, and missed our mark. Three of those, all by halogens or their atoms, had a stage for which no path to a stable product was found, and the other five were off by 0.8 eV on average (about 80%). RPBE has no dispersion term, so can put a state that dispersion binds, as it does a large adsorbed molecule, far too high. The methods' agreement is therefore also counted without it. A value “on a cluster” is a hybrid's on the slab, corrected to the named method on a cluster that is cut from it, and so isn't independent of that hybrid's."], "members": [{"member": "H₂O", "note": "Its own record lists a doubt.", "r²SCAN+rVV10": 1.3, "CCSD(T) on a cluster": 1.47, "HSE06-D3(BJ)": 1.47, "rev-vdW-DF2": 1.34, "RPBE": 1.77, "ωB97M-V": 1.4}, {"member": "none", "note": "Its own record lists a doubt.", "r²SCAN+rVV10": 1.6, "CCSD(T) on a cluster": 1.73, "HSE06-D3(BJ)": 1.71, "rev-vdW-DF2": 1.57, "RPBE": 1.79, "ωB97M-V": 1.58}], "agreement": {"margin": 0.03, "all methods but CCSD(T) on a cluster and RPBE": {"on_each_member's_sign": {"agree": 2, "disagree": 0}, "on_each_pair's_order": {"agree": 1, "disagree": 0}}, "all methods": {"on_each_member's_sign": {"agree": 2, "disagree": 0}, "on_each_pair's_order": {"agree": 0, "disagree": 0, "too_close_to_tell": 1}}, "HSE06-D3(BJ) against r²SCAN+rVV10": {"on_each_member's_sign": {"agree": 2, "disagree": 0}, "on_each_pair's_order": {"agree": 1, "disagree": 0}, "mean_difference": 0.14, "mean_absolute_difference_as_percent_of_the_mean_size": 9.7, "mean_absolute_difference_in_changes_between_members_as_percent_of_their_mean_size": 20.0}, "rev-vdW-DF2 against r²SCAN+rVV10": {"on_each_member's_sign": {"agree": 2, "disagree": 0}, "on_each_pair's_order": {"agree": 1, "disagree": 0}, "mean_difference": 0.005, "mean_absolute_difference_as_percent_of_the_mean_size": 2.4, "mean_absolute_difference_in_changes_between_members_as_percent_of_their_mean_size": 23.3}, "ωB97M-V against r²SCAN+rVV10": {"on_each_member's_sign": {"agree": 2, "disagree": 0}, "on_each_pair's_order": {"agree": 1, "disagree": 0}, "mean_difference": 0.04, "mean_absolute_difference_as_percent_of_the_mean_size": 4.1, "mean_absolute_difference_in_changes_between_members_as_percent_of_their_mean_size": 40.0}, "CCSD(T) on a cluster against r²SCAN+rVV10": {"on_each_member's_sign": {"agree": 2, "disagree": 0}, "on_each_pair's_order": {"agree": 1, "disagree": 0}, "mean_difference": 0.15, "mean_absolute_difference_as_percent_of_the_mean_size": 10.3, "mean_absolute_difference_in_changes_between_members_as_percent_of_their_mean_size": 13.3}, "RPBE against r²SCAN+rVV10": {"on_each_member's_sign": {"agree": 2, "disagree": 0}, "on_each_pair's_order": {"agree": 0, "disagree": 0, "too_close_to_tell": 1}, "mean_difference": 0.33, "mean_absolute_difference_as_percent_of_the_mean_size": 22.8, "mean_absolute_difference_in_changes_between_members_as_percent_of_their_mean_size": 93.3}}}, {"quantity": "the largest rise on the whole way from the reactants to the products, any desorption included, in eV", "methods_and_checks": ["Plane-wave PAW DFT on slabs in the DFT code, with no zero-point terms. A learned potential proposed the structures, r²SCAN+rVV10 converged them, and any other method is a single point on those. Where 17 saddles from the same search were set against experiments, mostly for small molecules on silicon and metals, r²SCAN+rVV10's energy from the gas was off by 0.38 eV on average (70% of their mean size), and too low in 16. Against seven measured activation energies of eliminations from silanes, halodisilanes and germanes in the gas, r²SCAN+rVV10 with zero-point terms was off by 0.18 eV on average (8%), and missed our mark on the changes between like reactions (0.28 eV off, or about 100% of their mean size). On those molecules ωB97M-V (7%) and CCSD(T) (5%) met our marks. The highest step of one atom's removal didn't predict the measured activation energies of eight whole etches of Si and SiO₂, and missed our mark. Three of those, all by halogens or their atoms, had a stage for which no path to a stable product was found, and the other five were off by 0.8 eV on average (about 80%). RPBE has no dispersion term, so can put a state that dispersion binds, as it does a large adsorbed molecule, far too high. The methods' agreement is therefore also counted without it. A value “on a cluster” is a hybrid's on the slab, corrected to the named method on a cluster that is cut from it, and so isn't independent of that hybrid's."], "members": [{"member": "H₂O", "note": "Its own record lists a doubt.", "r²SCAN+rVV10": 1.3, "CCSD(T) on a cluster": 1.47, "HSE06-D3(BJ)": 1.47, "rev-vdW-DF2": 1.34, "RPBE": 1.77, "ωB97M-V": 1.4}, {"member": "none", "note": "Its own record lists a doubt.", "r²SCAN+rVV10": 1.6, "CCSD(T) on a cluster": 1.73, "HSE06-D3(BJ)": 1.71, "rev-vdW-DF2": 1.57, "RPBE": 1.79, "ωB97M-V": 1.58}], "agreement": {"margin": 0.03, "all methods but CCSD(T) on a cluster and RPBE": {"on_each_member's_sign": {"agree": 2, "disagree": 0}, "on_each_pair's_order": {"agree": 1, "disagree": 0}}, "all methods": {"on_each_member's_sign": {"agree": 2, "disagree": 0}, "on_each_pair's_order": {"agree": 0, "disagree": 0, "too_close_to_tell": 1}}, "HSE06-D3(BJ) against r²SCAN+rVV10": {"on_each_member's_sign": {"agree": 2, "disagree": 0}, "on_each_pair's_order": {"agree": 1, "disagree": 0}, "mean_difference": 0.14, "mean_absolute_difference_as_percent_of_the_mean_size": 9.7, "mean_absolute_difference_in_changes_between_members_as_percent_of_their_mean_size": 20.0}, "rev-vdW-DF2 against r²SCAN+rVV10": {"on_each_member's_sign": {"agree": 2, "disagree": 0}, "on_each_pair's_order": {"agree": 1, "disagree": 0}, "mean_difference": 0.005, "mean_absolute_difference_as_percent_of_the_mean_size": 2.4, "mean_absolute_difference_in_changes_between_members_as_percent_of_their_mean_size": 23.3}, "ωB97M-V against r²SCAN+rVV10": {"on_each_member's_sign": {"agree": 2, "disagree": 0}, "on_each_pair's_order": {"agree": 1, "disagree": 0}, "mean_difference": 0.04, "mean_absolute_difference_as_percent_of_the_mean_size": 4.1, "mean_absolute_difference_in_changes_between_members_as_percent_of_their_mean_size": 40.0}, "CCSD(T) on a cluster against r²SCAN+rVV10": {"on_each_member's_sign": {"agree": 2, "disagree": 0}, "on_each_pair's_order": {"agree": 1, "disagree": 0}, "mean_difference": 0.15, "mean_absolute_difference_as_percent_of_the_mean_size": 10.3, "mean_absolute_difference_in_changes_between_members_as_percent_of_their_mean_size": 13.3}, "RPBE against r²SCAN+rVV10": {"on_each_member's_sign": {"agree": 2, "disagree": 0}, "on_each_pair's_order": {"agree": 0, "disagree": 0, "too_close_to_tell": 1}, "mean_difference": 0.33, "mean_absolute_difference_as_percent_of_the_mean_size": 22.8, "mean_absolute_difference_in_changes_between_members_as_percent_of_their_mean_size": 93.3}}}, {"quantity": "the saddle's energy from the gas, in eV", "methods_and_checks": ["Plane-wave PAW DFT on slabs in the DFT code, with no zero-point terms. A learned potential proposed the structures, r²SCAN+rVV10 converged them, and any other method is a single point on those. Where 17 saddles from the same search were set against experiments, mostly for small molecules on silicon and metals, r²SCAN+rVV10's energy from the gas was off by 0.38 eV on average (70% of their mean size), and too low in 16. Against seven measured activation energies of eliminations from silanes, halodisilanes and germanes in the gas, r²SCAN+rVV10 with zero-point terms was off by 0.18 eV on average (8%), and missed our mark on the changes between like reactions (0.28 eV off, or about 100% of their mean size). On those molecules ωB97M-V (7%) and CCSD(T) (5%) met our marks. The highest step of one atom's removal didn't predict the measured activation energies of eight whole etches of Si and SiO₂, and missed our mark. Three of those, all by halogens or their atoms, had a stage for which no path to a stable product was found, and the other five were off by 0.8 eV on average (about 80%). RPBE has no dispersion term, so can put a state that dispersion binds, as it does a large adsorbed molecule, far too high. The methods' agreement is therefore also counted without it. A value “on a cluster” is a hybrid's on the slab, corrected to the named method on a cluster that is cut from it, and so isn't independent of that hybrid's."], "members": [{"member": "H₂O", "note": "Its own record lists a doubt.", "r²SCAN+rVV10": -0.07, "CCSD(T) on a cluster": 0.22, "HSE06-D3(BJ)": 0.13, "rev-vdW-DF2": 0.01, "RPBE": 0.98, "ωB97M-V": 0.13}, {"member": "none", "note": "Its own record lists a doubt.", "r²SCAN+rVV10": 0.85, "CCSD(T) on a cluster": 1.07, "HSE06-D3(BJ)": 0.97, "rev-vdW-DF2": 0.85, "RPBE": 1.34, "ωB97M-V": 0.92}], "agreement": {"margin": 0.03, "all methods but CCSD(T) on a cluster and RPBE": {"on_each_member's_sign": {"agree": 1, "disagree": 1}, "on_each_pair's_order": {"agree": 1, "disagree": 0}}, "all methods": {"on_each_member's_sign": {"agree": 1, "disagree": 1}, "on_each_pair's_order": {"agree": 1, "disagree": 0}}, "HSE06-D3(BJ) against r²SCAN+rVV10": {"on_each_member's_sign": {"agree": 1, "disagree": 1}, "on_each_pair's_order": {"agree": 1, "disagree": 0}, "mean_difference": 0.16, "mean_absolute_difference_as_percent_of_the_mean_size": 34.8, "mean_absolute_difference_in_changes_between_members_as_percent_of_their_mean_size": 8.7}, "rev-vdW-DF2 against r²SCAN+rVV10": {"on_each_member's_sign": {"agree": 1, "disagree": 0, "too_close_to_tell": 1}, "on_each_pair's_order": {"agree": 1, "disagree": 0}, "mean_difference": 0.04, "mean_absolute_difference_as_percent_of_the_mean_size": 8.7, "mean_absolute_difference_in_changes_between_members_as_percent_of_their_mean_size": 8.7}, "ωB97M-V against r²SCAN+rVV10": {"on_each_member's_sign": {"agree": 1, "disagree": 1}, "on_each_pair's_order": {"agree": 1, "disagree": 0}, "mean_difference": 0.135, "mean_absolute_difference_as_percent_of_the_mean_size": 29.3, "mean_absolute_difference_in_changes_between_members_as_percent_of_their_mean_size": 14.1}, "CCSD(T) on a cluster against r²SCAN+rVV10": {"on_each_member's_sign": {"agree": 1, "disagree": 1}, "on_each_pair's_order": {"agree": 1, "disagree": 0}, "mean_difference": 0.255, "mean_absolute_difference_as_percent_of_the_mean_size": 55.4, "mean_absolute_difference_in_changes_between_members_as_percent_of_their_mean_size": 7.6}, "RPBE against r²SCAN+rVV10": {"on_each_member's_sign": {"agree": 1, "disagree": 1}, "on_each_pair's_order": {"agree": 1, "disagree": 0}, "mean_difference": 0.77, "mean_absolute_difference_as_percent_of_the_mean_size": 167.4, "mean_absolute_difference_in_changes_between_members_as_percent_of_their_mean_size": 60.9}}}, {"quantity": "the adsorption energy, in eV", "methods_and_checks": ["Plane-wave PAW DFT on slabs in the DFT code, with no zero-point terms. A learned potential proposed the structures, r²SCAN+rVV10 converged them, and any other method is a single point on those. Where 17 saddles from the same search were set against experiments, mostly for small molecules on silicon and metals, r²SCAN+rVV10's energy from the gas was off by 0.38 eV on average (70% of their mean size), and too low in 16. Against seven measured activation energies of eliminations from silanes, halodisilanes and germanes in the gas, r²SCAN+rVV10 with zero-point terms was off by 0.18 eV on average (8%), and missed our mark on the changes between like reactions (0.28 eV off, or about 100% of their mean size). On those molecules ωB97M-V (7%) and CCSD(T) (5%) met our marks. The highest step of one atom's removal didn't predict the measured activation energies of eight whole etches of Si and SiO₂, and missed our mark. Three of those, all by halogens or their atoms, had a stage for which no path to a stable product was found, and the other five were off by 0.8 eV on average (about 80%). RPBE has no dispersion term, so can put a state that dispersion binds, as it does a large adsorbed molecule, far too high. The methods' agreement is therefore also counted without it. A value “on a cluster” is a hybrid's on the slab, corrected to the named method on a cluster that is cut from it, and so isn't independent of that hybrid's."], "members": [{"member": "H₂O", "note": "Its own record lists a doubt.", "r²SCAN+rVV10": -1.36, "CCSD(T) on a cluster": -1.26, "HSE06-D3(BJ)": -1.34, "rev-vdW-DF2": -1.33, "RPBE": -0.79, "ωB97M-V": -1.27}, {"member": "none", "note": "Its own record lists a doubt.", "r²SCAN+rVV10": -0.75, "CCSD(T) on a cluster": -0.66, "HSE06-D3(BJ)": -0.74, "rev-vdW-DF2": -0.72, "RPBE": -0.44, "ωB97M-V": -0.67}], "agreement": {"margin": 0.03, "all methods but CCSD(T) on a cluster and RPBE": {"on_each_member's_sign": {"agree": 2, "disagree": 0}, "on_each_pair's_order": {"agree": 1, "disagree": 0}}, "all methods": {"on_each_member's_sign": {"agree": 2, "disagree": 0}, "on_each_pair's_order": {"agree": 1, "disagree": 0}}, "HSE06-D3(BJ) against r²SCAN+rVV10": {"on_each_member's_sign": {"agree": 2, "disagree": 0}, "on_each_pair's_order": {"agree": 1, "disagree": 0}, "mean_difference": 0.015, "mean_absolute_difference_as_percent_of_the_mean_size": 1.4, "mean_absolute_difference_in_changes_between_members_as_percent_of_their_mean_size": 1.6}, "rev-vdW-DF2 against r²SCAN+rVV10": {"on_each_member's_sign": {"agree": 2, "disagree": 0}, "on_each_pair's_order": {"agree": 1, "disagree": 0}, "mean_difference": 0.03, "mean_absolute_difference_as_percent_of_the_mean_size": 2.8, "mean_absolute_difference_in_changes_between_members_as_percent_of_their_mean_size": 0.0}, "ωB97M-V against r²SCAN+rVV10": {"on_each_member's_sign": {"agree": 2, "disagree": 0}, "on_each_pair's_order": {"agree": 1, "disagree": 0}, "mean_difference": 0.085, "mean_absolute_difference_as_percent_of_the_mean_size": 8.1, "mean_absolute_difference_in_changes_between_members_as_percent_of_their_mean_size": 1.6}, "CCSD(T) on a cluster against r²SCAN+rVV10": {"on_each_member's_sign": {"agree": 2, "disagree": 0}, "on_each_pair's_order": {"agree": 1, "disagree": 0}, "mean_difference": 0.095, "mean_absolute_difference_as_percent_of_the_mean_size": 9.0, "mean_absolute_difference_in_changes_between_members_as_percent_of_their_mean_size": 1.6}, "RPBE against r²SCAN+rVV10": {"on_each_member's_sign": {"agree": 2, "disagree": 0}, "on_each_pair's_order": {"agree": 1, "disagree": 0}, "mean_difference": 0.44, "mean_absolute_difference_as_percent_of_the_mean_size": 41.7, "mean_absolute_difference_in_changes_between_members_as_percent_of_their_mean_size": 42.6}}}, {"quantity": "the reaction energy, in eV", "methods_and_checks": ["Plane-wave PAW DFT on slabs in the DFT code, with no zero-point terms. A learned potential proposed the structures, r²SCAN+rVV10 converged them, and any other method is a single point on those. Where 17 saddles from the same search were set against experiments, mostly for small molecules on silicon and metals, r²SCAN+rVV10's energy from the gas was off by 0.38 eV on average (70% of their mean size), and too low in 16. Against seven measured activation energies of eliminations from silanes, halodisilanes and germanes in the gas, r²SCAN+rVV10 with zero-point terms was off by 0.18 eV on average (8%), and missed our mark on the changes between like reactions (0.28 eV off, or about 100% of their mean size). On those molecules ωB97M-V (7%) and CCSD(T) (5%) met our marks. The highest step of one atom's removal didn't predict the measured activation energies of eight whole etches of Si and SiO₂, and missed our mark. Three of those, all by halogens or their atoms, had a stage for which no path to a stable product was found, and the other five were off by 0.8 eV on average (about 80%). RPBE has no dispersion term, so can put a state that dispersion binds, as it does a large adsorbed molecule, far too high. The methods' agreement is therefore also counted without it. A value “on a cluster” is a hybrid's on the slab, corrected to the named method on a cluster that is cut from it, and so isn't independent of that hybrid's. A relay comes back unchanged, so it can't change this energy. Any differences here only show which forms of the surface and the product each case's search found."], "members": [{"member": "H₂O", "note": "Its own record lists a doubt. It's to the lowest product found, which is at another bond or site than the path. The path's own is -0.98 eV in r²SCAN+rVV10.", "r²SCAN+rVV10": -1.27, "CCSD(T) on a cluster": -1.19, "HSE06-D3(BJ)": -1.26, "rev-vdW-DF2": -1.23, "RPBE": -1.05, "ωB97M-V": -1.23}, {"member": "none", "note": "Its own record lists a doubt. It's to the lowest product found. The path's own is -1.12 eV in r²SCAN+rVV10.", "r²SCAN+rVV10": -1.27, "CCSD(T) on a cluster": -1.19, "HSE06-D3(BJ)": -1.26, "rev-vdW-DF2": -1.22, "RPBE": -1.04, "ωB97M-V": -1.23}], "agreement": {"margin": 0.03, "all methods but CCSD(T) on a cluster and RPBE": {"on_each_member's_sign": {"agree": 2, "disagree": 0}, "on_each_pair's_order": {"agree": 0, "disagree": 0, "too_close_to_tell": 1}}, "all methods": {"on_each_member's_sign": {"agree": 2, "disagree": 0}, "on_each_pair's_order": {"agree": 0, "disagree": 0, "too_close_to_tell": 1}}, "HSE06-D3(BJ) against r²SCAN+rVV10": {"on_each_member's_sign": {"agree": 2, "disagree": 0}, "on_each_pair's_order": {"agree": 0, "disagree": 0, "too_close_to_tell": 1}, "mean_difference": 0.01, "mean_absolute_difference_as_percent_of_the_mean_size": 0.8, "mean_absolute_difference_in_changes_between_members_as_percent_of_their_mean_size": null}, "rev-vdW-DF2 against r²SCAN+rVV10": {"on_each_member's_sign": {"agree": 2, "disagree": 0}, "on_each_pair's_order": {"agree": 0, "disagree": 0, "too_close_to_tell": 1}, "mean_difference": 0.045, "mean_absolute_difference_as_percent_of_the_mean_size": 3.5, "mean_absolute_difference_in_changes_between_members_as_percent_of_their_mean_size": null}, "ωB97M-V against r²SCAN+rVV10": {"on_each_member's_sign": {"agree": 2, "disagree": 0}, "on_each_pair's_order": {"agree": 0, "disagree": 0, "too_close_to_tell": 1}, "mean_difference": 0.04, "mean_absolute_difference_as_percent_of_the_mean_size": 3.1, "mean_absolute_difference_in_changes_between_members_as_percent_of_their_mean_size": null}, "CCSD(T) on a cluster against r²SCAN+rVV10": {"on_each_member's_sign": {"agree": 2, "disagree": 0}, "on_each_pair's_order": {"agree": 0, "disagree": 0, "too_close_to_tell": 1}, "mean_difference": 0.08, "mean_absolute_difference_as_percent_of_the_mean_size": 6.3, "mean_absolute_difference_in_changes_between_members_as_percent_of_their_mean_size": null}, "RPBE against r²SCAN+rVV10": {"on_each_member's_sign": {"agree": 2, "disagree": 0}, "on_each_pair's_order": {"agree": 0, "disagree": 0, "too_close_to_tell": 1}, "mean_difference": 0.225, "mean_absolute_difference_as_percent_of_the_mean_size": 17.7, "mean_absolute_difference_in_changes_between_members_as_percent_of_their_mean_size": null}}}]}